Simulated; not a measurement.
{"formula": "MnInAlSe4", "space_group": "I-4", "property": "altermagnetism and spin splitting", "method": {"name": "r²SCAN+rVV10", "program": "dft", "known_error": "Its classing of a given order agreed with a second analysis for all 137 antiferromagnets in our tests, so it is as sure as the calculated order and structure."}, "notes": ["These values belong to the calculated collinear order, which may well not be the real one, and another order would have others.", "In the calculated order, spins are opposed in half of the Mn–Mn pairs at 5.82 Å and in half at 6.84 Å. The real crystal's pattern can be another.", "The remaining notes are on the crystal's structure and ground state.", "Without a U, the gap in r²SCAN+rVV10 of a compound with moments on an open d shell can be several times too narrow.", "r²SCAN+rVV10 can choose the wrong magnetic order, or give one to a crystal that really has none."], "structure": {"cell": {"a": 5.818, "c": 10.932}, "sites": [["Mn", "2a", 0, 0, 0], ["In", "2b", 0, 0, 0.5], ["Al", "2c", 0, 0.5, 0.25], ["Se", "8g", 0.2473, 0.2433, 0.1401]], "relaxed_in": "r²SCAN+rVV10", "starting_structure": "a calculated one, made by putting other elements into a structure from the Materials Project or the Crystallography Open Database and relaxing it with the learned potential PET-OMat"}, "values": {"is_altermagnet": false, "largest_spin_moment_within_a_sphere_μB": 4.29}, "ground_state": {"method": "r²SCAN+rVV10", "program": "dft", "energy_above_hull_meV_per_atom": 0, "magnetic_order": "antiferromagnetic"}, "notes_on_the_results": {"notes": ["It isn't an altermagnet, since a translation takes one spin's atoms to the other's, which makes the two spins' bands the same at every k-point. None of the orders that were searched is one."]}}